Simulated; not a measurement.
{"property": "capture of carriers at a defect's level", "host": "rhombohedral LaAlO₃", "formula": "LaAlO3", "space_group": "R-3c", "defect": "Ni on a site of Al", "symbol": "Ni_Al", "level": "(+1/0)", "series": ["Capture at the levels of Ni_Al in rhombohedral LaAlO₃", "Capture at the (+1/0) level of Ni_Al in rhombohedral LaAlO₃, alone and with a neighbouring defect", "Capture at the (+1/0) level of defects on a site of Al in rhombohedral LaAlO₃", "Capture at the (+1/0) level of Ni on a cation's site, in several hosts"], "method": "Every value is calculated by DFT, and not measured, in our plane-wave PAW DFT code. Each is under its method's name: the screened hybrid HSE06; DD-r²SCAN, which is r²SCAN with a share of 1/ε∞ = 0.226 of unscreened exact exchange; the middle-range hybrid HISS; or plain r²SCAN, whose gap is too narrow. The cell has 160 sites, on r²SCAN's lattice, with one mean-value k-point and smooth cutoffs centred on 510 eV (HSE06 and HISS) and 540 eV (DD-r²SCAN and r²SCAN). Each charge's start came from a search of many sites, shapes and spins in r²SCAN and HSE06. HSE06 relaxed those starts. To find two states that a downhill path joins, one charge's structure is then given the other charge and relaxed. Each method relaxed both states at those spins, and followed each along the line through the minima, with closed shells kept unpolarised. Lower electronic states were searched for at both minima's structures, and not at the other points. The points take a looser SCF tolerance than the default, which moved a test's energy by under 0.2 meV. Where the carrier leaves its orbital on the defect, the difference of the two curves is extended as a straight line. Levels have Kumagai and Oba's correction (Phys. Rev. B 89, 195205), and count from that method's own band edges. The ions beyond the cell are added, as a second vibration that a point charge displaces, to the relaxation energies, Huang–Rhys factors, light, barriers and cross-sections. Cross-sections follow Alkauskas, Yan and Van de Walle (Phys. Rev. B 90, 075202), on each method's anharmonic curves. All take HSE06's electron–phonon coupling with the bands within 26 meV of the edge, uncorrected for the cell's charge, and a point charge's Sommerfeld factor at HSE06's harmonic mean mass. That analysis is by our own code. There is no spin–orbit coupling, dispersion term, vibrational entropy or narrowing of the gap by vibrations.", "lab_check": {"result": "This kind missed most of the marks that were set before it was compared with measurements. Only its levels passed. The figures are HSE06's, mostly for Si, Ge and GaN, and no gate oxide or silicon nitride was checked.", "levels": "Passed in HSE06 and DD-r²SCAN, and missed in the other two. 55 of 57 were found, and missed by 0.13 eV on average (10% of the gap), and by up to 0.67. DD-r²SCAN's missed by 0.13, HISS's by 0.18 and r²SCAN's by 0.28. Differences within a host missed by 0.14 eV, which is 90% of their mean size, though those over 0.2 eV had the right sign in 93% of pairs. The only three in oxides (Ga₂O₃ and ZnO) were all about 0.4 eV too shallow (34 to 71% of their depth). HSE06's gaps of GaN and AlN are 8% too narrow, and the other hybrids' 5 to 16% too wide. Oxides' gaps may be further off.", "relaxation_energies": "Missed. 20 were too large by 0.17 eV on average (53% of the measured mean), as an offset and not a factor, and the other hybrids' were larger still. In GaN about 0.07 eV of that comes from how the measured ones are defined. Changes within a host were good to 28%, and those over 0.1 eV had the right sign in 96% of pairs. Ten phonon energies were 37% too low, largely as they leave out the ions beyond the cell.", "light": "Missed. All 16 energies were too low, by 0.45 eV on average (17%; DD-r²SCAN's missed by 12% and HISS's by 11%) and by up to 1.3 in ZnO, though changes over 0.2 eV within a host all had the right sign. Ten widths in GaN were within 11% on average, but their order was unreliable.", "cross_sections": "Missed badly. 30 of 44 got a value. The 16 that release under three times their relaxation energy were off by a median factor of 10, and by up to 10⁵. The other 14 were off by a median factor of about 6,000, and by up to 10¹⁰ or more, nearly all too low, as were all 7 at attractive centres.", "barriers": "Missed. The cross-sections' own had a value for only 11, which missed by 0.02 eV on average, or as much as their size. Of the 16 classical barriers on the curves, 8 were under 0.1 eV, and the rest were 0.12 to 2.3 eV. So a high barrier or a small cross-section here doesn't show that the real capture is slow."}, "known_error": "A random sample, of 69 levels of 25 defects, was repeated in HSE06 in a cell about twice as large, at one k-point. In gaps over 2 eV the levels moved by 0.3% of the gap on average, the relaxation energies by 1.5% of their mean and the barriers by 5% of theirs. In narrower gaps those were 1.3%, 7% and 27%, the last mostly in a few cases. Cross-sections typically moved under twofold, but at worst by over 10⁵ (in Ge). By the later, fuller set of those repeats, about one in nine distances between the minima, and one in seven Huang–Rhys factors, moved by 10% or more. Searching 26 crossings in all coordinates changed their barriers by about 20% of their mean, and lowered 5 by over 0.1 eV. In a small cell, VASP's HSE06 repeated 172 sums of the two relaxation energies to 0.3% of their mean in the wider gaps, and to 0.5% in the narrower. In one more it ended in another electronic state, and was 55% higher. A barrier that rests on an extended curve is rough. Searching 47 defects again, with three times the random moves, found a state that was over 0.1 eV lower at 5 of their 154 stable charges (3%), all in oxides.", "definitions": "Q is the mass-weighted distance along the straight line from the higher charge's minimum (x = 0) to the lower's (x = 1). A charge's relaxation energy is its energy at the other's structure above its own minimum. Its phonon energy is from the cell's curvature along Q about that minimum, and its Huang–Rhys factor counts the phonons in its relaxation. A barrier on the curves is the least classical energy at which the two states meet, with the carrier at its band's edge. Tunnelling or a crossing off the line can make a real activation energy far lower, and a repulsive centre's field adds to it. Marcus's is (released − λ)²/4λ, for the mean relaxation energy λ, where the two are within twofold. A capture is inverted if it releases more than the final charge's relaxation energy. Light's energies are vertical ones, between the level and that band's edge. They're given where they lie in the gap and both charges keep the carrier on the defect, and don't show that it glows. A width is at half height, for a Gaussian. It takes one vibration along the line for all those in the cell, and so is narrower than they would give wherever soft and stiff ones both take part. A cross-section is for direct capture by many phonons alone, into one final structure, and is the coefficient over √(3kT/m), with the density-of-states mass. It leaves out capture through excited or hydrogen-like states, other vibrations, Auger capture and light, so a real one can be far larger. The carrier is taken to be in its band, though many oxides trap holes by themselves. A host's atom between the sites, with an empty site beside it, has sometimes just swung aside by about 1 Å, with its bonds whole. A small v is a vacancy.", "band_gap_eV": {"HSE06": 5.47, "DD-r²SCAN": 6.24, "HISS": 6.16, "r²SCAN": 4.39}, "level_above_valence_band_eV": {"HSE06": 1.24, "DD-r²SCAN": 1.48, "HISS": 1.44, "r²SCAN": 1.07}, "distance_between_the_minima_u½Å": {"HSE06": 2.29, "DD-r²SCAN": 1.99, "HISS": 2.1, "r²SCAN": 1.96}, "longest_move_of_an_atom_Å": {"HSE06": 0.16, "DD-r²SCAN": 0.16, "HISS": 0.16, "r²SCAN": 0.14}, "part_of_each_relaxation_energy_from_ions_beyond_the_cell_eV": 0.33, "states": [{"charge": 1, "net_spin_μB": 0, "structure_in_HSE06": "One Ni lies on a 6-fold site of Al, with 6 O at 1.86 Å.", "relaxation_energy_eV": {"HSE06": 1.1, "DD-r²SCAN": 1.17, "HISS": 1.23, "r²SCAN": 0.93}, "phonon_energy_meV": {"HSE06": 37, "DD-r²SCAN": 44, "HISS": 43, "r²SCAN": 38}, "Huang_Rhys_factor": {"HSE06": 25.0, "DD-r²SCAN": 23.0, "HISS": 25.0, "r²SCAN": 20.0}}, {"charge": 0, "net_spin_μB": 1, "relaxation_energy_eV": {"HSE06": 1.2, "DD-r²SCAN": 1.26, "HISS": 1.33, "r²SCAN": 1.04}, "phonon_energy_meV": {"HSE06": 37, "DD-r²SCAN": 45, "HISS": 43, "r²SCAN": 40}, "Huang_Rhys_factor": {"HSE06": 28.0, "DD-r²SCAN": 25.0, "HISS": 27.0, "r²SCAN": 22.0}}], "electron_capture": {"reaction": "Ni_Al(+1) + e⁻ → Ni_Al(0)", "centre": "attractive", "energy_released_eV": {"HSE06": 4.23, "DD-r²SCAN": 4.77, "HISS": 4.72, "r²SCAN": 3.32}, "barrier_rests_on_an_extended_curve_in": "HSE06, DD-r²SCAN, HISS and r²SCAN", "barrier_on_the_curves_eV": {"DD-r²SCAN": "over 2.5", "HISS": "over 2.5"}, "Marcus's_barrier_eV": {"HSE06": 2.06, "DD-r²SCAN": "over 2.5", "HISS": 2.32, "r²SCAN": 1.38}, "emitted_light_eV": {"HSE06": 3.03, "DD-r²SCAN": 3.5, "HISS": 3.39, "r²SCAN": 2.28}, "its_width_at_0_K_eV": {"HSE06": 0.58, "DD-r²SCAN": 0.58, "HISS": 0.59, "r²SCAN": 0.53}, "absorbed_light_that_frees_the_carrier_eV": {"HSE06": 5.33, "DD-r²SCAN": 5.93, "HISS": 5.95, "r²SCAN": 4.25}, "doubts_on_the_cross_section": "In HSE06 the capture releases over three times its relaxation energy, where one vibration gives far too little, and other routes usually take over. An attractive centre often captures much faster through its hydrogen-like states.", "direct_multiphonon_cross_section_at_300_K_cm²": {"HSE06": "under 1e-24", "DD-r²SCAN": "under 1e-24", "HISS": "under 1e-24", "r²SCAN": "under 1e-24"}, "in_HSE06": {"coupling_eV_per_u½Å": 0.0038, "coupling_taken_at": "Ni_Al(0)", "Sommerfeld_factor_at_300_K": 4.6}}, "hole_capture": {"reaction": "Ni_Al(0) + h⁺ → Ni_Al(+1)", "centre": "neutral", "energy_released_eV": {"HSE06": 1.24, "DD-r²SCAN": 1.48, "HISS": 1.44, "r²SCAN": 1.07}, "barrier_on_the_curves_eV": {"HSE06": 0.0, "DD-r²SCAN": 0.02, "HISS": 0.01, "r²SCAN": 0.01}, "Marcus's_barrier_eV": {"HSE06": 0.0, "DD-r²SCAN": 0.01, "HISS": 0.01, "r²SCAN": 0.0}, "emitted_light_eV": {"HSE06": 0.14, "DD-r²SCAN": 0.31, "HISS": 0.21, "r²SCAN": 0.14}, "absorbed_light_that_frees_the_carrier_eV": {"HSE06": 2.44, "DD-r²SCAN": 2.74, "HISS": 2.77, "r²SCAN": 2.11}, "direct_multiphonon_cross_section_at_300_K_cm²": {"HSE06": 4.6e-16, "DD-r²SCAN": 2.1e-16, "HISS": 3.1e-16, "r²SCAN": 3.5e-16}, "its_range_among_the_hybrids_in_decades": 0.3, "in_HSE06": {"coupling_eV_per_u½Å": 0.005, "coupling_taken_at": "Ni_Al(+1)", "Sommerfeld_factor_at_300_K": 1.0, "coefficient_at_300_K_cm³_per_s": 3.3e-09, "cross_section_cm²": {"150 K": 6.7e-16, "450 K": 3.5e-16}, "its_activation_energy_near_300_K_eV": -0.02}}, "agreement_between_methods": {"the_level_lies": {"in the gap's lower half": "HSE06, DD-r²SCAN, HISS and r²SCAN"}, "the_lower_barrier_on_the_curves_is": {"the hole's": "HSE06, DD-r²SCAN, HISS and r²SCAN"}, "the_electron's_capture_is": {"inverted": "HSE06, DD-r²SCAN, HISS and r²SCAN"}, "the_hole's_capture_is": {"inverted": "HSE06, DD-r²SCAN, HISS and r²SCAN"}, "range_of_λ_among_the_hybrids_as_percent_of_its_mean": 10}, "atoms_in_HSE06": {"orbital_that_takes_the_carrier": "By Löwdin's projections at x = 0.5 and one k-point, which can make like atoms differ, it has 48% on Ni1 (mostly d), 14% on O5 (mostly p) and 14% on O4 (mostly p), and 1% on the half of the atoms that is furthest from the defect.", "bonds_and_near_distances_that_change_most_Å_from_+1_to_0": ["O5–Ni1 1.863 → 2.019", "O4–Ni1 1.864 → 2.019", "O5–Al2 1.994 → 1.851", "Al1–O4 1.994 → 1.851", "La4–O7 2.697 → 2.608", "La3–O8 2.697 → 2.608"], "columns": "atom | place at x = 0, in Å from the defect's middle | move to x = 1, in Å | moments at x = 0 and 1, in μB | Bader charges likewise", "nearest_atoms": ["Ni1 | 0.00 0.00 0.00 | 0.00 0.00 0.00 | 0.00 0.87 | 1.61 1.51", "O1 | -0.22 1.51 1.07 | 0.03 0.05 -0.02 | 0.00 -0.01 | -1.32 -1.39", "O2 | 1.19 0.95 -1.07 | 0.01 -0.02 -0.06 | 0.00 -0.01 | -1.32 -1.39", "O3 | 0.22 -1.51 -1.07 | -0.03 -0.05 0.02 | 0.00 -0.01 | -1.32 -1.39", "O4 | 1.42 -0.56 1.07 | 0.13 -0.04 0.08 | 0.00 0.08 | -1.32 -1.47", "O5 | -1.42 0.56 -1.07 | -0.13 0.04 -0.08 | 0.00 0.08 | -1.32 -1.47", "O6 | -1.19 -0.95 1.07 | -0.01 0.02 0.06 | 0.00 -0.01 | -1.32 -1.39", "La1 | 0.00 0.00 -3.28 | -0.01 0.01 0.02 | 0.00 0.00 | 2.20 2.20", "La2 | 0.00 0.00 3.28 | 0.01 -0.01 -0.02 | 0.00 0.00 | 2.20 2.20", "Al1 | 2.71 -1.57 2.21 | 0.01 0.01 0.00 | 0.00 0.01 | 2.59 2.59", "Al2 | -2.71 1.57 -2.21 | -0.01 -0.01 0.00 | 0.00 0.01 | 2.59 2.59", "O7 | -2.86 0.01 -3.27 | -0.04 0.03 -0.09 | 0.00 0.00 | -1.59 -1.59", "O8 | 2.86 -0.01 3.27 | 0.04 -0.03 0.09 | 0.00 0.00 | -1.59 -1.59", "La3 | 2.68 -1.55 5.47 | 0.00 0.00 0.00 | 0.00 0.00 | 2.20 2.19", "La4 | -2.68 1.55 -5.47 | 0.00 0.00 0.00 | 0.00 0.00 | 2.20 2.19"]}, "curves_in_HSE06": {"columns": "x | Q in u½Å | the cell's energy in eV above its own minimum, of Ni_Al(+1) | of Ni_Al(0). Brackets mark a point that the curve leaves out, as one charge's electrons are changing their state there or before it, and a dash one that wasn't obtained.", "points": ["-1.58 | -3.61 | 2.635 | –", "-1.20 | -2.75 | 1.427 | –", "-0.82 | -1.87 | 0.622 | –", "-0.42 | -0.95 | 0.153 | (1.427)", "0.00 | 0.00 | 0.000 | 0.876", "0.25 | 0.57 | 0.051 | 0.489", "0.50 | 1.14 | 0.201 | 0.216", "0.75 | 1.72 | 0.442 | 0.054", "1.00 | 2.29 | 0.772 | 0.000", "1.40 | 3.21 | 1.480 | 0.141", "1.83 | 4.18 | 2.452 | 0.607", "2.25 | 5.14 | (3.612) | 1.413", "2.67 | 6.12 | (4.966) | 2.619"]}, "host_crystal": {"primitive_cell_Å": ["-2.6844 1.5498 4.3704", "-2.6844 -1.5498 -4.3704", "0.0000 -3.0997 4.3704"], "supercell_matrix": [[-1, 1, -1], [-1, 1, 3], [3, 1, -1]], "nearest_image_Å": 13.1, "means_over_directions_in_r²SCAN": {"optical_permittivity": 4.42, "static_permittivity": 27.1, "mean_longitudinal_optical_phonon_meV": 78}, "masses_of_one_band_and_valley_in_HSE06": {"electron": {"density_of_states": 0.57, "harmonic_mean": 0.56}, "hole": {"density_of_states": 2.6, "harmonic_mean": 1.6}}}, "run_times": ["HSE06 relaxation and search for lower electronic states in our DFT code, 3 runs (160 atoms): 30 to 49 s each on one H100.", "HSE06 in our DFT code: both charges' relaxations, the points of both curves, and the searches for lower electronic states (160 atoms): 272 s on one H100.", "HSE06 relaxation of the perfect supercell, and band edges in the primitive cell, in our DFT code (160 atoms): 13 s on one H100.", "HSE06 electron–phonon couplings with the band edges in our DFT code (160 atoms): 151 s on one H100.", "DD-r²SCAN in our DFT code: both charges' relaxations, the points of both curves, and the searches for lower electronic states (160 atoms): 348 s on one H100.", "DD-r²SCAN relaxation of the perfect supercell, and band edges in the primitive cell, in our DFT code (160 atoms): 14 s on one H100.", "HISS in our DFT code: both charges' relaxations, the points of both curves, and the searches for lower electronic states (160 atoms): 332 s on one H100.", "HISS relaxation of the perfect supercell, and band edges in the primitive cell, in our DFT code (160 atoms): 25 s on one H100.", "r²SCAN in our DFT code: both charges' relaxations, the points of both curves, and the searches for lower electronic states (160 atoms): 1,151 s on 32 vCPUs (AMD EPYC 9755).", "r²SCAN relaxation of the perfect supercell, and band edges in the primitive cell, in our DFT code (160 atoms): 40 s on 32 vCPUs (Intel Xeon)."]}